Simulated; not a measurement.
{"formula": "Na4BiPu3S8", "space_group": "R-3m", "property": "magnetic ground state among collinear orders", "method": {"name": "r²SCAN", "program": "dft", "known_error": "On compounds of Ce, Yb and the actinides in our tests, it told rightly whether a magnet has a net moment or is an antiferromagnet in 29 of 41, and gave moments to 30 of 43 that have no magnetic order."}, "notes": ["The moments are spins alone, and a site's is that within a sphere whose radius is about 0.4 of its atom's shortest bond.", "A label such as S1 counts that element's sites, in the structure's order.", "The values with spin–orbit coupling rest on a further run, with no atom moved and the spins started along c. All the others leave it out. A small change in an actinide's spin doesn't show that the coupling matters little.", "A partly filled 5f shell has several states in r²SCAN, and a calculation can end in one that is up to 0.1 eV per atom above the lowest, with another gap and another ranking of the magnetic orders.", "The moments on plutonium are the spins alone, without the orbital moment, which opposes the spin and is usually as large or larger. The real moments on plutonium, and their order, may be quite different, or they may vanish. With five 5f electrons plutonium's real moment is about 1 μB at most, and with six it is zero, so a larger spin here doesn't mean a larger real moment.", "r²SCAN puts the filled 5f levels of plutonium too high and the empty ones too low, so the real gap may be much wider than r²SCAN's.", "With spin–orbit coupling a gap in r²SCAN is usually too narrow, so it needn't be nearer the real one than the gap without."], "caution": "Some of these results are doubtful; see the notes after them.", "structure": {"cell": {"a": 8.166, "c": 19.848}, "sites": [["Na", "3a", 0, 0, 0], ["Na", "9e", 0.5, 0, 0], ["Bi", "3b", 0, 0, 0.5], ["Pu", "9d", 0.5, 0, 0.5], ["S", "6c", 0, 0, 0.2436], ["S", "18h", 0.1654, 0.8346, 0.0889]], "relaxed_in": "r²SCAN", "starting_structure": "a calculated one from the Alexandria database"}, "values": {"magnetic_order": "ferromagnetic", "kind_of_order_is_decided_in_this_method": false, "net_moment_μB_per_formula_unit": 15.0, "magnetisation_T": 0.46, "site_moments_μB": {"Pu": 4.75, "S1": -0.07, "S2": -0.04}, "with_spin_orbit": {"sizes_of_spin_moments_μB": {"Pu": 4.57}, "net_spin_moment_μB_per_formula_unit": 14.55}, "without_it_on_the_same_k_points": {"sizes_of_spin_moments_μB": {"Pu": 4.75}, "net_spin_moment_μB_per_formula_unit": 15.0}, "list_of_orders": [{"order": "parallel spins", "energy_meV_per_magnetic_atom": 0}, {"order": "spins opposed in none of the Pu–Pu pairs at 4.08 Å and all at 7.02 Å", "energy_meV_per_magnetic_atom": 0.2}, {"order": "spins opposed in 1/3 of the Pu–Pu pairs at 4.08 Å and 1/6 at 7.02 Å", "energy_meV_per_magnetic_atom": 11.7}, {"order": "spins opposed in 1/3 of the Pu–Pu pairs at 4.08 Å and 1/3 at 7.02 Å", "energy_meV_per_magnetic_atom": 11.7}]}, "ground_state": {"method": "r²SCAN", "program": "dft", "energy_above_hull_meV_per_atom": 0}, "notes_on_the_results": {"notes": ["By their coarse meshes of k-points, the list's energies can be several meV off.", "The magnetic order is undecided, since the lowest states are too close to rank with confidence. One of them has opposed spins and no net moment, and the values are for another.", "This is the lowest state found from eight collinear starts. The list's distances and energies, per Pu, are from rougher runs with fewer k-points, on the structure relaxed from parallel spins. With the full k-points, and relaxed only where that promised a gain, the best other state lies 0.3 meV per Pu higher. The list leaves out further states, from +20 up."]}}